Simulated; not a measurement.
{"formula": "SrTaO2N", "space_group": "Cc", "property": "refractive index and optical absorption", "method": {"name": "r²SCAN by independent particles, moved to HSE06's gap, without excitons, local fields, phonons or spin–orbit coupling", "program": "dft", "known_error": "In our tests on 54 crystals with direct gaps over 1.2 eV, it missed the refractive index measured below the gap by 3% on average, while Abbe numbers were about a quarter too high, and absorption near the edge was often only half the measured."}, "notes": ["The onsets share the error of HSE06's gap. In our tests on 25 oxides of early transition metals to which it gave 2 to 4 eV, HSE06 missed the measured gap, mostly an edge of absorption, by 0.4 eV on average, and was usually too wide.", "The remaining notes are on the crystal's structure and ground state.", "The gap in r²SCAN is typically 20 to 30% too narrow, by our tests."], "caution": "Some of these results are doubtful; see the notes after them.", "structure": {"cell": {"a": 9.792, "b": 5.763, "c": 5.744, "beta": 125.68}, "sites": [["Sr", "4a", 0, 0.2493, 0], ["Ta", "4a", 0.2479, 0.2666, 0.7511], ["O", "4a", 0.2151, 0.0046, 0.4352], ["O", "4a", 0.4929, 0.1993, 0.971], ["N", "4a", 0.267, 0.4959, 0.0048]], "relaxed_in": "r²SCAN", "starting_structure": "a calculated one from the Open Quantum Materials Database"}, "values": {"refractive_index_at_long_wavelengths": 2.39, "electronic_permittivity": 5.71, "refractive_index_at_589_nm": 2.55, "refractive_index_at_589_nm_by_polarisation": {"perpendicular to the bc plane": 2.28, "along b": 2.55, "along c": 2.79}, "birefringence_at_long_wavelengths": 0.33, "birefringence_at_589_nm": 0.507, "abbe_number": null, "onset_of_direct_absorption_at_1_per_μm_eV": 2.54, "onset_above_band_gap_eV": 0.21, "onset_of_direct_absorption_at_10_per_μm_eV": 3.24, "direct_absorption_at_589_nm_per_μm": 0, "efficiency_of_an_ideal_solar_cell_0.5_μm_thick_by_direct_absorption_percent": 10.9}, "ground_state": {"method": "r²SCAN", "program": "dft", "energy_above_hull_meV_per_atom": 0, "magnetic_order": "none"}, "notes_on_the_results": {"notes": ["Every transition is moved up by 0.67 eV, which makes the least direct gap 2.33 eV, as in HSE06. That is also its band gap.", "The transition across r²SCAN's least direct gap, at Γ, is weak: its Kane energy 2|p|²/m is 0.02 eV, as a mean over polarisations. The first transition at that point whose mean Kane energy is 1 eV or more lies 0.40 eV higher.", "Some polarisation reaches 1 per μm at 2.49 eV, and at 3.34 eV all of them do, a spread of 0.85 eV. The first polarisation lies at 13° from c and the last perpendicular to the bc plane, 78° apart.", "Up to 9 eV, the mean ε₂, smoothed, has peaks of 5.4 at 5.3 eV and 5.5 at 6.7 eV.", "The mean index rises by 0.2200 from 656 to 486 nm, for an Abbe number of 7.1, which doesn't count, since the crystal absorbs at or near those wavelengths.", "Sunlight (AM1.5G) offers 8.5 mA/cm² above the band gap of 2.33 eV, of which a film 500 nm thick on a mirror, with no reflection at its front, absorbs 5.9. With only the radiative loss of a perfect absorber with that gap, a film's efficiency would be 10.9%.", "Spin–orbit coupling, which is left out, narrows the least direct gap by 0.06 eV, and may move the onsets by as much.", "The remaining notes are on the crystal's structure and ground state.", "The crystal's relaxation began in space group P1 with 10 atoms in the primitive cell, and ended within 0.03 Å of the higher symmetry of space group Cc."]}, "run_times": {"this_property": ["HSE06 single point (10 atoms, 4×4×4 k-mesh): 15 s on 16 vCPUs (AMD EPYC).", "r²SCAN single point with independent-particle optics, 2 runs (10 atoms, 5×5×5 k-mesh): 23 s (1 k-point for the optics, 35 empty bands) and 12 min (50 empty bands) on 4 vCPUs (AMD EPYC).", "Together these used 53 vCPU-minutes."]}}